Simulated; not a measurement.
{"formula": "LiInS2", "space_group": "Pna2_1", "property": "Seebeck coefficient against doping and temperature", "of": {"carriers": "holes"}, "method": {"name": "Boltzmann equation at a constant relaxation time, on r²SCAN's bands with spin–orbit coupling", "program": "The DFT code and BoltzTraP2 26.3.1", "known_error": "In our only tests with gaps over 1 eV in r²SCAN, on three oxides and TiCoSb, whose gaps reach 2.2 eV, it fell short of all 14 measured coefficients, typically by a third. Our checks add no k-points between the lines that a note describes, so a value can occasionally be off by several times what they show, above all where many bands cross near an edge, as in a supercell."}, "notes": ["Each mass is that of one parabolic band with as many holes and the same conductivity or Seebeck coefficient.", "The values without an axis are for grains of all orientations side by side.", "While one sign of carrier conducts, the coefficient depends on how the relaxation time changes with energy, and not on its length. The second set of values has scattering in proportion to the density of states, which in doped crystals missed measurements by more, nearly always falling short, and sometimes had the wrong sign.", "Doping only moves the Fermi level in the static crystal's bands, which is crude at 10²¹ per cm³. Phonon drag and polarons are left out, and whether the crystal can be so doped or so heated isn't calculated.", "The remaining notes are on the crystal's structure and ground state.", "The gap in r²SCAN is typically 20 to 30% too narrow, by our tests."], "caution": "Some of these results are doubtful; see the notes after them.", "structure": {"cell": {"a": 6.934, "b": 8.095, "c": 6.527}, "sites": [["Li", "4a", 0.0852, 0.1242, 0], ["In", "4a", 0.0812, 0.6256, 0.0019], ["S", "4a", 0.081, 0.6279, 0.3818], ["S", "4a", 0.083, 0.1231, 0.3751]], "relaxed_in": "r²SCAN", "starting_structure": "a measured one from the Crystallography Open Database"}, "values": {"net_doping_per_cm3": [1e+18, 1e+19, 1e+20, 1e+21], "seebeck_coefficient_microvolt_per_K": {"300 K": [601, 405, 222, 90], "600 K": [715, 517, 322, 146], "900 K": [767, 569, 372, 182]}, "seebeck_coefficient_with_scattering_by_density_of_states_microvolt_per_K": {"300 K": [510, 315, 144, 49], "600 K": [632, 434, 244, 91], "900 K": [696, 498, 302, 125]}, "seebeck_coefficient_by_axis_microvolt_per_K": {"a": {"300 K": [592, 396, 214, 89], "600 K": [710, 512, 318, 145], "900 K": [764, 566, 368, 180]}, "b": {"300 K": [617, 420, 233, 88], "600 K": [717, 518, 322, 138], "900 K": [764, 565, 368, 176]}, "c": {"300 K": [600, 403, 220, 91], "600 K": [718, 520, 326, 152], "900 K": [772, 574, 377, 188]}}, "conductivity_over_relaxation_time_1e18_per_ohm_m_s": {"300 K": [0.017, 0.17, 1.6, 15], "600 K": [0.015, 0.15, 1.5, 14], "900 K": [0.013, 0.13, 1.3, 12]}, "conductivity_over_relaxation_time_by_axis_1e18_per_ohm_m_s": {"a": {"300 K": [0.018, 0.18, 1.7, 15], "600 K": [0.015, 0.15, 1.5, 14], "900 K": [0.013, 0.13, 1.3, 12]}, "b": {"300 K": [0.013, 0.13, 1.3, 13], "600 K": [0.012, 0.12, 1.2, 11], "900 K": [0.011, 0.11, 1.1, 9.7]}, "c": {"300 K": [0.02, 0.2, 1.9, 17], "600 K": [0.018, 0.18, 1.7, 16], "900 K": [0.016, 0.16, 1.6, 15]}}, "fermi_level_below_the_valence_band_top_eV": {"300 K": [-0.11, -0.05, 0.02, 0.14], "600 K": [-0.28, -0.17, -0.04, 0.12], "900 K": [-0.49, -0.31, -0.13, 0.08]}, "conductivity_mass_in_electron_masses": {"300 K": [1.7, 1.7, 1.7, 1.9], "600 K": [1.9, 1.9, 1.9, 2.0], "900 K": [2.1, 2.1, 2.1, 2.3]}, "seebeck_mass_in_electron_masses": {"300 K": [2.3, 2.3, 2.5, 3.2], "600 K": [2.8, 2.8, 2.8, 2.9], "900 K": [2.8, 2.8, 2.8, 2.7]}, "highest_power_factor_over_relaxation_time_1e10_W_per_m_K2_s": {"300 K": 12, "600 K": 30, "900 K": 41}, "doping_at_that_power_factor_per_cm3": {"300 K": 8e+20, "600 K": 9e+20, "900 K": 1e+21}, "seebeck_coefficient_at_that_power_factor_microvolt_per_K": {"300 K": 101, "600 K": 151, "900 K": 182}, "gap_of_these_bands_eV": 2.74}, "ground_state": {"method": "r²SCAN", "program": "dft", "energy_above_hull_meV_per_atom": 0, "magnetic_order": "none"}, "notes_on_the_results": {"notes": ["The bands have a gap of 2.74 eV, against a gap of 2.76 eV without spin–orbit coupling.", "Within 0.3 eV of their top, the valence bands have maxima at Γ (one valley), at Γ (one valley, 0.02 eV lower) and at Γ (one valley, 0.10 eV lower).", "The sums count the calculated bands' states within 1.2 eV of the band edges, with BoltzTraP2's limit on the Fermi function's argument (fd._FD_XMAX) set to 60. For the second set, our script finds the mean squared velocity at each energy in bins of 0.005 meV, on up to eight randomly shifted k-meshes.", "BoltzTraP2 interpolated the bands from 295 k-points that symmetry leaves distinct, and misses further points near the edges by about 1 meV. The crystal's lattice planes lie up to 8.1 Å apart, so each k-point near a band edge was put on a line of 12 across the zone, at right angles to those planes. As a check, the sums were repeated with lines of half as many, and with a Fourier series that is smoother from one line to the next, each time with other random shifts. That changes the given tables of Seebeck coefficients and conductivities by 1% or less, with a coefficient's size taken as at least 86 μV/K and at most 500.", "The highest power factor is sought among the dopings of 10¹⁷ to 10²¹ per cm³ that give the coefficient the carriers' own sign, and leave the Fermi level within 0.5 eV of the gap. At 900 K it is still rising at one of those limits."]}, "run_times": {"this_property": ["r²SCAN+SOC single point with band energies (16 atoms, 36 k-points, bands at 30 k-points): 4 s on one H100 GPU.", "r²SCAN+SOC single point with band energies, 2 runs (16 atoms, 36 k-points): 82 s (bands at 54 k-points) and 1.7 min (bands at 29 k-points) on 4 vCPUs.", "r²SCAN+SOC single point with band energies (16 atoms, 36 k-points, bands at 208 k-points): 2.9 min on 16 vCPUs (Intel Xeon).", "BoltzTraP2, band interpolation and Boltzmann transport, 3 runs (16 atoms, 28 bands): from 31 s (201 irreducible k-points) to 32 s (295 irreducible k-points) on 4 vCPUs (AMD EPYC), summing to 95 s.", "BoltzTraP2, band interpolation and search for valleys (16 atoms, 28 bands, 93 irreducible k-points): 3 s on 4 vCPUs (AMD EPYC).", "Together these used 65 vCPU-minutes and 4 s of an H100."]}}